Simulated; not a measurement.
{"material": "amorphous SiO₂/largely crystalline HfO₂ with an oxide layer of Ge, at 10.9×10¹⁴ cations/cm²", "family": "thinner and thicker dipole layers between amorphous silica and largely crystalline hafnia", "design": {"dopant": "Ge", "codopant": null, "share": 50, "cations": 12}, "added_cations_1e14_per_cm2": {"Ge": 10.88}, "method": "Learned potentials made this structure. NEP89 quenched the two films, and PET-MAD relaxed them, and then, with every mass set to 25 u, melted the middle of the stack at 5000 K, held it at 3200 K for 4.5 ps, cooled it to 1400 K in 9 ps and then to 100 K, and relaxed it. r²SCAN at 500 eV (PAW, Γ point, dipole correction) then relaxed it for up to 12 steps, towards 0.12 eV/Å. Atoms tagged 0 stayed where the potentials put them, and those tagged 2 moved as one body. The undoped stacks' and crystalline oxides' values were calculated beforehand in the DFT code, with the same PAW files. A threshold shift is the vacuum step of a blank, which is the same stack with a layer of HfO₂, less this stack's. The blank's layer has as many cations as this one. What HSE06 adds to the blank is taken from a blank with eight. No cell was tested for whether bonds still join the silica to the hafnia.", "check_against_measurements": "At this dose the method failed its check. With La, Al and Y, mean shifts from the blank were 0.37 V off, where predicting no shift gives 0.29, though the three came out in the measured order. From the stack with no layer, which wasn't the check's zero, they were 0.20 V off. The measured values were interpolated or scaled from other doses, and the other elements and quantities are unchecked at this one. No measured shift was compared for Ge.", "limits": "There is no silicon channel, gate metal or fixed charge, and the layer was put at the interface by hand. The potentials have no explicit long-range electrostatics. PET-MAD's energies favour large dipoles more than r²SCAN's do, so it probably exaggerates differences between layers. The slab's free faces can set its gap. The melt's height is fixed by an assumed volume for each oxide, which the added thickness mostly repeats.", "note": "This is one small glass. Its step scatters from glass to glass by 0.6 to 1.2 V, depending on the layer, so only the mean of many is a prediction. A state's shares are as the DFT code divides it among the atoms, and another division would give other shares.", "zero_of_the_shifts": "The blank only adds HfO₂ to HfO₂, which should shift nothing, yet its vacuum step lies 0.41 ± 0.05 V from that of the stack with no layer, for an unknown cause. So the zero of these shifts is unsure by about that much, and those from the blank were mostly more negative than the measured ones. This layer's mean shift is negative from the blank and positive from the stack with no layer, so the calculation doesn't show which way it moves a threshold.", "threshold_shift_of_all_cells_V": {"mean": -0.323, "standard_error": 0.074, "cells": 127, "mean_from_the_stack_with_no_layer": 0.088}, "r2SCAN": {"vacuum_step_hafnia_less_silica_eV": -0.378, "slab_gap_eV": 3.421, "highest_filled_state_shares": {"O": 0.94, "Si": 0.0, "Hf": 0.04, "Ge": 0.02}, "lowest_empty_state_shares": {"O": 0.6, "Si": 0.07, "Hf": 0.02, "Ge": 0.31}, "threshold_shift_V": -1.278, "largest_force_left_eV_per_angstrom": 0.066, "dopants": {"Ge": {"effective_coordination_number": 4.2, "oxygen_bond_angstrom": 1.783, "share_of_its_oxygens_on_Si": 0.3, "share_of_its_oxygens_on_Hf": 0.38}}, "Si_O_Si_bridges": 41, "oxygens_on_one_Si": 14, "O_O_bonds": 0}, "structure_from_the_learned_potentials": {"cell_angstrom": [10.5, 10.5, 30.0], "elements": "O Si O O Si O O O O O O O Si Si O O Si Si O O Si O O O O O O Si Si O Si Si O Si Si Si O Si O O O Si Si O O O O O Si Si O O Si Si O O O O O O Si O O O O Si O O O O Si O O O O Hf O O Hf O O O O O O O Hf O O O O O O Hf O O O O Hf O O O Hf Hf O O Hf Hf O O O O O O O O Hf O Hf O Hf Hf O Hf O Hf O Hf O Hf Hf O Hf O O Hf O Hf Hf O O Hf O Hf O O O Ge O Ge O O O O O O Ge Ge O Ge O O O O Ge O O Ge O O O O Ge O O O Ge Ge Ge Ge", "tags": "111010100010011100000100100111111011000101011111000100100001010010110010122222112211112221212122112212111122211111121222122221212111212122211211111111111111111111111111111111111111", "positions_angstrom": [[10.478, 1.388, 10.516], [1.306, 6.722, 10.478], [4.384, 3.827, 10.156], [10.174, 3.996, 5.016], [4.788, 3.292, 11.653], [6.128, 1.006, 5.493], [5.717, 1.08, 10.006], [4.032, 7.667, 8.117], [0.287, 7.834, 7.331], [8.171, 8.088, 7.681], [5.562, 10.476, 12.437], [9.475, 1.37, 5.407], [5.433, 10.312, 6.388], [2.989, 4.148, 9.35], [8.616, 5.328, 12.062], [3.662, 2.177, 12.012], [9.619, 8.668, 8.081], [2.504, 10.096, 6.649], [2.319, 4.42, 5.394], [2.261, 8.677, 5.847], [0.765, 8.012, 5.787], [7.449, 6.823, 9.914], [1.303, 0.606, 6.276], [10.314, 9.224, 5.176], [7.886, 0.178, 11.398], [5.412, 8.695, 6.07], [7.575, 3.194, 5.317], [4.202, 7.519, 14.596], [3.112, 8.464, 11.96], [5.232, 3.344, 14.872], [6.351, 0.977, 11.481], [9.576, 4.411, 13.036], [10.042, 3.968, 9.584], [4.936, 7.294, 6.813], [4.569, 4.643, 14.215], [0.412, 2.985, 10.52], [6.409, 2.52, 7.62], [6.594, 1.3, 8.681], [6.242, 6.45, 7.26], [1.9, 2.989, 9.806], [8.523, 5.543, 8.239], [8.624, 6.639, 11.095], [10.264, 0.127, 6.06], [8.153, 1.324, 9.067], [10.184, 6.603, 10.506], [1.919, 7.335, 11.86], [2.212, 5.456, 9.974], [4.116, 0.698, 14.453], [9.132, 2.937, 5.724], [0.816, 5.0, 5.648], [6.099, 10.469, 7.871], [1.635, 7.83, 9.369], [6.217, 2.586, 5.995], [9.75, 4.507, 8.113], [4.189, 7.882, 13.003], [9.269, 3.171, 7.328], [0.504, 5.069, 7.246], [4.152, 6.164, 5.936], [0.719, 6.55, 5.083], [3.782, 8.713, 10.485], [3.755, 4.588, 6.167], [5.032, 6.116, 14.758], [2.544, 9.824, 8.241], [3.454, 4.271, 7.73], [8.25, 7.879, 12.036], [7.463, 6.754, 8.253], [9.577, 9.164, 9.685], [1.418, 1.557, 13.384], [3.888, 0.28, 6.247], [4.923, 3.544, 5.668], [3.045, 8.525, 9.058], [9.679, 10.195, 7.523], [3.663, 9.786, 19.109], [2.761, 2.486, 22.964], [0.035, 2.477, 23.159], [4.165, 7.727, 23.454], [2.793, 0.729, 24.915], [8.044, 0.729, 24.916], [2.711, 5.99, 20.914], [9.045, 9.226, 19.448], [0.029, 5.974, 23.164], [8.039, 4.228, 24.93], [0.698, 0.916, 17.907], [9.199, 4.306, 21.338], [4.931, 8.067, 17.587], [6.589, 4.281, 21.17], [9.412, 4.224, 23.455], [2.789, 4.226, 24.925], [0.354, 0.722, 24.974], [8.515, 3.557, 13.95], [2.752, 5.972, 22.967], [0.259, 2.496, 20.028], [8.002, 5.972, 22.969], [10.219, 4.365, 19.398], [8.011, 2.488, 22.969], [0.035, 9.472, 23.156], [5.068, 0.773, 17.341], [3.946, 7.832, 21.203], [1.502, 2.477, 24.547], [8.041, 7.725, 24.92], [1.441, 4.55, 20.524], [5.6, 7.732, 24.984], [5.279, 7.608, 19.519], [10.287, 0.484, 19.581], [7.278, 9.357, 14.086], [9.189, 7.732, 21.415], [4.165, 4.228, 23.454], [6.753, 2.48, 24.552], [5.281, 9.477, 23.163], [6.726, 7.626, 21.05], [9.09, 0.707, 21.337], [6.429, 5.941, 19.224], [8.223, 3.863, 19.161], [3.896, 4.178, 21.271], [2.024, 4.714, 17.097], [0.35, 7.725, 24.979], [5.222, 4.324, 19.636], [5.605, 0.728, 24.977], [9.417, 7.723, 23.452], [5.598, 4.228, 24.983], [7.663, 9.491, 20.908], [4.17, 0.73, 23.451], [2.789, 7.725, 24.922], [6.749, 5.977, 24.555], [5.286, 2.481, 23.162], [7.765, 2.495, 20.752], [5.278, 5.98, 23.168], [2.494, 9.431, 20.757], [2.759, 9.476, 22.966], [7.841, 5.893, 20.8], [1.642, 5.501, 15.272], [0.945, 9.18, 19.371], [1.501, 9.472, 24.547], [1.358, 0.581, 21.012], [8.011, 9.475, 22.967], [2.107, 2.506, 20.896], [0.347, 4.224, 24.981], [9.422, 0.724, 23.449], [6.751, 9.477, 24.549], [3.838, 0.767, 21.259], [7.196, 3.07, 16.63], [1.497, 5.972, 24.551], [6.187, 9.503, 19.468], [5.156, 0.715, 19.73], [9.222, 1.678, 16.214], [4.62, 3.548, 17.398], [4.843, 4.579, 12.613], [0.151, 0.408, 13.73], [2.475, 2.036, 16.234], [10.292, 7.922, 20.006], [10.08, 3.762, 17.522], [8.502, 1.437, 18.917], [0.063, 5.221, 14.067], [3.898, 5.963, 19.326], [6.574, 1.206, 15.063], [2.552, 9.903, 12.439], [8.228, 2.077, 14.866], [5.585, 2.378, 16.328], [3.041, 2.584, 19.121], [4.228, 9.604, 17.277], [8.98, 1.009, 13.634], [4.941, 8.893, 15.207], [6.602, 0.781, 21.164], [2.69, 7.179, 15.122], [9.193, 0.344, 10.04], [9.656, 6.372, 19.368], [1.361, 7.498, 20.94], [5.697, 10.259, 14.233], [2.951, 4.484, 14.367], [0.078, 3.553, 12.014], [10.165, 9.563, 12.68], [2.665, 9.682, 16.581], [8.404, 9.418, 12.785], [0.556, 10.286, 15.284], [6.268, 2.545, 11.893], [6.003, 2.491, 19.441], [3.056, 0.96, 13.096], [1.56, 0.529, 16.505], [8.665, 2.69, 17.634], [2.855, 3.223, 17.464]]}, "structure_after_r2SCAN": {"cell_angstrom": [10.5, 10.5, 30.0], "elements": "O Si O O Si O O O O O O O Si Si O O Si Si O O Si O O O O O O Si Si O Si Si O Si Si Si O Si O O O Si Si O O O O O Si Si O O Si Si O O O O O O Si O O O O Si O O O O Si O O O O Hf O O Hf O O O O O O O Hf O O O O O O Hf O O O O Hf O O O Hf Hf O O Hf Hf O O O O O O O O Hf O Hf O Hf Hf O Hf O Hf O Hf O Hf Hf O Hf O O Hf O Hf Hf O O Hf O Hf O O O Ge O Ge O O O O O O Ge Ge O Ge O O O O Ge O O Ge O O O O Ge O O O Ge Ge Ge Ge", "tags": "111010100010011100000100100111111011000101011111000100100001010010110010122222112211112221212122112212111122211111121222122221212111212122211211111111111111111111111111111111111111", "positions_angstrom": [[10.512, 1.413, 10.49], [1.339, 6.747, 10.487], [4.422, 3.853, 10.137], [10.174, 3.996, 5.016], [4.847, 3.351, 11.644], [6.128, 1.006, 5.493], [5.766, 1.062, 10.03], [4.032, 7.667, 8.117], [0.287, 7.834, 7.331], [8.171, 8.088, 7.681], [5.683, 10.565, 12.491], [9.475, 1.37, 5.407], [5.433, 10.312, 6.388], [3.014, 4.166, 9.361], [8.655, 5.404, 12.05], [3.743, 2.228, 12.029], [9.619, 8.668, 8.081], [2.504, 10.096, 6.649], [2.319, 4.42, 5.394], [2.261, 8.677, 5.847], [0.765, 8.012, 5.787], [7.482, 6.865, 9.915], [1.303, 0.606, 6.276], [10.314, 9.224, 5.176], [7.988, 0.259, 11.432], [5.412, 8.695, 6.07], [7.575, 3.194, 5.317], [4.316, 7.638, 14.522], [3.16, 8.52, 11.951], [5.294, 3.47, 14.822], [6.437, 1.042, 11.496], [9.63, 4.505, 13.029], [10.075, 3.982, 9.577], [4.936, 7.294, 6.813], [4.626, 4.77, 14.169], [0.442, 3.012, 10.53], [6.409, 2.52, 7.62], [6.594, 1.3, 8.681], [6.242, 6.45, 7.26], [1.932, 3.005, 9.815], [8.523, 5.543, 8.239], [8.664, 6.712, 11.094], [10.264, 0.127, 6.06], [8.162, 1.311, 9.039], [10.216, 6.644, 10.486], [1.944, 7.412, 11.843], [2.242, 5.467, 10.003], [4.238, 0.822, 14.481], [9.132, 2.937, 5.724], [0.816, 5.0, 5.648], [6.099, 10.469, 7.871], [1.664, 7.814, 9.34], [6.217, 2.586, 5.995], [9.75, 4.507, 8.113], [4.276, 7.888, 12.906], [9.269, 3.171, 7.328], [0.504, 5.069, 7.246], [4.152, 6.164, 5.936], [0.719, 6.55, 5.083], [3.789, 8.782, 10.462], [3.755, 4.588, 6.167], [5.122, 6.222, 14.714], [2.544, 9.824, 8.241], [3.454, 4.271, 7.73], [8.339, 7.98, 12.023], [7.463, 6.754, 8.253], [9.602, 9.188, 9.679], [1.527, 1.62, 13.445], [3.888, 0.28, 6.247], [4.923, 3.544, 5.668], [3.056, 8.537, 9.055], [9.679, 10.195, 7.523], [3.708, 10.321, 19.205], [2.839, 2.987, 23.023], [0.114, 2.979, 23.218], [4.244, 8.228, 23.513], [2.872, 1.23, 24.974], [8.123, 1.231, 24.974], [2.798, 6.474, 20.972], [9.133, 9.714, 19.517], [0.107, 6.475, 23.222], [8.117, 4.73, 24.988], [0.873, 1.389, 17.985], [9.289, 4.789, 21.367], [5.05, 8.567, 17.68], [6.675, 4.774, 21.226], [9.49, 4.726, 23.513], [2.867, 4.727, 24.983], [0.433, 1.224, 25.032], [8.552, 3.707, 13.957], [2.831, 6.473, 23.026], [0.375, 2.984, 20.046], [8.081, 6.473, 23.028], [10.307, 4.83, 19.413], [8.09, 2.989, 23.027], [0.114, 9.974, 23.214], [5.148, 1.182, 17.429], [4.032, 8.324, 21.255], [1.581, 2.978, 24.605], [8.12, 8.226, 24.978], [1.535, 5.047, 20.544], [5.679, 8.233, 25.043], [5.39, 8.068, 19.602], [10.39, 0.966, 19.632], [7.429, 9.506, 14.153], [9.279, 8.222, 21.469], [4.243, 4.73, 23.512], [6.832, 2.981, 24.61], [5.36, 9.978, 23.221], [6.823, 8.111, 21.113], [9.183, 1.209, 21.383], [6.54, 6.414, 19.28], [8.313, 4.32, 19.187], [3.979, 4.666, 21.328], [2.13, 5.018, 17.077], [0.429, 8.227, 25.038], [5.324, 4.8, 19.702], [5.683, 1.23, 25.035], [9.495, 8.224, 23.51], [5.676, 4.73, 25.042], [7.75, 9.991, 20.971], [4.249, 1.231, 23.509], [2.868, 8.226, 24.98], [6.827, 6.479, 24.613], [5.364, 2.982, 23.22], [7.872, 2.982, 20.801], [5.357, 6.481, 23.227], [2.557, 9.918, 20.857], [2.838, 9.977, 23.025], [7.94, 6.376, 20.858], [1.709, 5.698, 15.224], [1.04, 9.655, 19.438], [1.58, 9.974, 24.605], [1.446, 1.081, 21.072], [8.09, 9.977, 23.026], [2.211, 3.008, 20.946], [0.426, 4.725, 25.039], [9.5, 1.226, 23.508], [6.83, 9.978, 24.607], [3.921, 1.276, 21.34], [7.288, 3.348, 16.59], [1.576, 6.474, 24.609], [6.243, 9.996, 19.574], [5.242, 1.228, 19.828], [9.367, 2.043, 16.284], [4.738, 3.904, 17.352], [4.896, 4.661, 12.567], [0.213, 0.544, 13.855], [2.626, 2.339, 16.256], [10.383, 8.402, 20.062], [10.124, 4.25, 17.516], [8.611, 1.904, 18.961], [0.146, 5.34, 13.998], [4.004, 6.445, 19.388], [6.675, 1.36, 15.15], [2.653, 9.96, 12.481], [8.309, 2.258, 14.936], [5.666, 2.655, 16.346], [3.192, 3.043, 19.179], [4.258, 10.063, 17.47], [9.082, 1.188, 13.716], [5.072, 8.966, 15.097], [6.692, 1.288, 21.237], [2.79, 7.347, 15.055], [9.222, 0.374, 10.028], [9.784, 6.85, 19.417], [1.446, 7.981, 21.02], [5.824, 10.389, 14.292], [3.009, 4.648, 14.342], [0.099, 3.589, 12.012], [10.257, 9.65, 12.851], [2.776, 10.032, 16.625], [8.508, 9.489, 12.83], [0.584, 10.536, 15.46], [6.343, 2.626, 11.834], [6.11, 2.978, 19.49], [3.158, 1.016, 13.139], [1.648, 0.877, 16.569], [8.762, 3.122, 17.64], [2.992, 3.556, 17.474]]}, "run_times": ["melt and quench of 2 cells with the learned potential PET-MAD, 64 runs (180 atoms): 3,212 to 9,440 s each on 4 vCPUs (AMD EPYC, Intel Xeon).", "r²SCAN relaxation, 128 runs (180 atoms): 86 to 940 s each on 16 vCPUs (AMD EPYC, Intel Xeon).", "HSE06 single point, 4 runs (180 atoms): 495 to 1,134 s each on 16 vCPUs (AMD EPYC)."]}